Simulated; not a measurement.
{"property": "formation energy and charge levels of a defect in a 2D semiconductor or insulator", "host": "monolayer WSe₂ (2H)", "formula": "WSe2", "defect": "Rh on a site of W", "symbol": "Rh_W", "series": ["Atoms on a site of W, in monolayer WSe₂, with what is put in changing", "Monolayers with Rh on the site of a cation, with the host changing"], "method": "Plane-wave PAW DFT in our DFT code, on a free-standing monolayer that repeats only in its plane, with no symmetry and no vibrations. r²SCAN+rVV10 made 91 rough relaxations in a cell of 48 sites at one k-point, from different sites, remade bonds, random moves and net spins, and from the lowest neutral shapes among 120 relaxations in the learned potential PET-MAD and in another. r²SCAN+rVV10 relaxed the lowest few at each charge in the main cell of 108 sites at Γ, and HSE06, which has no dispersion here, relaxed the lowest few of those, and each charge's shape at the next. r²SCAN+rVV10 also tried HSE06's lowest. rev-vdW-DF2 relaxed only r²SCAN+rVV10's lowest, or failing that HSE06's. Each of these three functionals has its own lattice, which is held. Forces were brought under 0.025 eV/Å. The charges from −2 to +2 were tried. The screened hybrid is a single point on HSE06's structure. It is r²SCAN with a share of exact exchange that follows the sheet's calculated screening, from 6% at short range to 100% at long range. Spin–orbit coupling is only in the values that name it, which are single points with any moment along the normal. Each listed charge's lowest state in the main cell was tested by our DFT code's search for lower electronic states. A charged cell is corrected to a lone defect by our own form of the dielectric-slab correction (after Komsa and others, Phys. Rev. X 4, 031044), with r²SCAN+rVV10's static polarisabilities and the far atoms' potentials.", "lab_check_and_known_error": "This kind missed its lab check for levels, sites and ionisation energies, and passed it for the type of doping. The levels were measured by tunnelling in Mo and W dichalcogenides on substrates, while these sheets are free, and are themselves uncertain by 0.1 to 0.35 eV. With spin–orbit shifts added, HSE06's one-electron levels missed 21 measured depths by 0.30 eV on average (14% of the gap, against a mark of 10%), mostly by being shallower, and ordered 87% of clearly different pairs rightly. Its charge transition levels missed 12 by 0.29 eV (15%), the screened hybrid's by 0.27 (14%), and both ordered only 55% rightly. HSE06 had the measured type of doping in 24 of 26 cases, and the site, shape or spin in 10 of 14, some of them measured on thicker crystals, and two hosts' ionisation energies missed by 3% on average. Before doubtful measurements were set aside those were 25 of 29, 10 of 15 and, for three hosts, 6%. No formation energy was checked against a measurement. In r²SCAN+rVV10, and mostly in Mo and W dichalcogenides, a cell about twice as large moved formation energies and levels by 0.02 eV on average (under 1% of the mean energy or gap), though a shallow carrier's can move by 0.2. In that functional VASP repeated 49 formation energies to 0.02 eV on average (0.7% of their mean size), and 99 levels to under 0.01 eV (0.3% of the gap). In 59 cases from across this kind, a search with three times the starts found an HSE06 state that was over 0.1 eV lower (4% of a typical gap) at 10 of 195 charges, by up to 0.85 eV, though at none in a Mo or W dichalcogenide.", "definitions": "A defect counts as named while its guests stay near their sites and no other atom leaves its own by most of a bond. Other defects of the same atoms, such as swaps, weren't searched in full. Charge transition levels are thermodynamic, between the lowest shapes and spins found at each charge, and include the weakly screened energy of charging a sheet in vacuum. Of the band gaps, only the screened hybrid's and G₀W₀'s have that energy too, so a level just beyond another method's edge (a negative depth) can be inside a free sheet's gap. The screened hybrid's depths can be a few tenths of an eV too large, as its gap is mostly wider than G₀W₀'s and lacks spin–orbit coupling. A substrate or a dielectric would narrow the gap, and make donors and acceptors shallower. A carrier spreads over the cell if its mean weight on the outer half of the atoms is over 60% of that on all. A charge that is only such a carrier isn't counted, and a method that doesn't hold a charge has no value for its levels. A defect that is positive at mid-gap acts as a donor, and one that is negative as an acceptor, while a neutral one may still be a deep trap. There two charges are given where a level lies within 0.1 eV, and a neutral defect's spread carrier counts as given up. The screening length is 2π times the in-plane polarisability. One-electron levels are Kohn–Sham eigenvalues above that method's valence band, aligned by the far atoms with no charge correction. They're among the ten bands on either side of the last filled one, less those that spread over the cell. Without spin or spin–orbit coupling each holds two electrons. HSE06's solid reservoirs have r²SCAN+rVV10's cells, which are scaled to its own minimum unless they hold layers, chains or molecules. In a limit that is rich in one of the host's elements, the monolayer sets the other's, and no further compound is considered. A method in which the monolayer is unstable against its elements has no such limits. Heights count from the bent sheet, and nearest atoms are in Å from the defect's middle, with z along the normal. Moments are Hirshfeld's. A small v is a vacancy.", "notes": ["HSE06 suits metals poorly, so its formation energies that rest on metallic Rh are less sure, though the levels don't rest on that. In HSE06, r²SCAN+rVV10 and rev-vdW-DF2 that metal has a cohesion of about 4.4, 5.8 and 6.1 eV an atom."], "host_values": {"lattice_constants_Å": {"HSE06": [3.287], "r²SCAN+rVV10": [3.299], "rev-vdW-DF2": [3.304]}, "bonds_in_HSE06_Å": {"W–Se": [2.52]}, "band_gap_eV": {"HSE06": 2.08, "screened hybrid": 2.58, "r²SCAN+rVV10": 1.7, "rev-vdW-DF2": 1.6, "r²SCAN+rVV10 with spin–orbit coupling": 1.41, "G₀W₀ from r²SCAN, on HSE06's structure": 2.35}, "valence_band_from_the_vacuum_eV": {"HSE06": -5.47, "screened hybrid": -5.77, "r²SCAN+rVV10": -5.34, "rev-vdW-DF2": -5.31, "r²SCAN+rVV10 with spin–orbit coupling": -5.09}, "static_screening_length_in_r²SCAN+rVV10_Å": 44.1, "formation_energy_eV_per_formula_unit": {"HSE06": -1.94, "r²SCAN+rVV10": -1.62, "rev-vdW-DF2": -1.48}}, "formation_energy_when_neutral_eV": {"from fcc Rh and bcc W": {"HSE06": 2.69, "r²SCAN+rVV10": 2.8, "rev-vdW-DF2": 2.78}, "on the two limits": "They are lower bounds, since a guest's own compounds with the host's elements may form first, which can raise them by several eV.", "W-rich, with Rh from fcc Rh": {"HSE06": 2.69, "r²SCAN+rVV10": 2.8, "rev-vdW-DF2": 2.78}, "Se-rich, with Rh from fcc Rh": {"HSE06": 0.74, "r²SCAN+rVV10": 1.18, "rev-vdW-DF2": 1.3}}, "charge_with_the_Fermi_level_at_mid_gap": {"HSE06": "0", "screened hybrid": "0", "r²SCAN+rVV10": "0", "rev-vdW-DF2": "0"}, "charges_stable_within_the_gap": {"HSE06": [1, 0, -1], "screened hybrid": [1, 0, -1]}, "charge_transition_levels": [{"transition": "(+2/+1)", "from_the_vacuum_eV": {"HSE06": -5.81, "screened hybrid": -5.79, "r²SCAN+rVV10": -5.79, "rev-vdW-DF2": -5.87, "r²SCAN+rVV10 with spin–orbit coupling": -5.76}, "above_the_valence_band_eV": {"HSE06": -0.33, "screened hybrid": -0.02, "r²SCAN+rVV10": -0.45, "rev-vdW-DF2": -0.56, "r²SCAN+rVV10 with spin–orbit coupling": -0.67}, "below_the_conduction_band_eV": {"HSE06": 2.41, "screened hybrid": 2.6, "r²SCAN+rVV10": 2.15, "rev-vdW-DF2": 2.16, "r²SCAN+rVV10 with spin–orbit coupling": 2.09}}, {"transition": "(+1/0)", "from_the_vacuum_eV": {"HSE06": -4.86, "screened hybrid": -4.92, "r²SCAN+rVV10": -4.92, "rev-vdW-DF2": -4.87, "r²SCAN+rVV10 with spin–orbit coupling": -4.92}, "above_the_valence_band_eV": {"HSE06": 0.61, "screened hybrid": 0.85, "r²SCAN+rVV10": 0.42, "rev-vdW-DF2": 0.45, "r²SCAN+rVV10 with spin–orbit coupling": 0.17}, "below_the_conduction_band_eV": {"HSE06": 1.46, "screened hybrid": 1.73, "r²SCAN+rVV10": 1.28, "rev-vdW-DF2": 1.15, "r²SCAN+rVV10 with spin–orbit coupling": 1.24}}, {"transition": "(0/-1)", "from_the_vacuum_eV": {"HSE06": -4.13, "screened hybrid": -4.14, "r²SCAN+rVV10": -4.17, "rev-vdW-DF2": -4.26, "r²SCAN+rVV10 with spin–orbit coupling": -4.15}, "above_the_valence_band_eV": {"HSE06": 1.34, "screened hybrid": 1.63, "r²SCAN+rVV10": 1.18, "rev-vdW-DF2": 1.05, "r²SCAN+rVV10 with spin–orbit coupling": 0.93}, "below_the_conduction_band_eV": {"HSE06": 0.73, "screened hybrid": 0.95, "r²SCAN+rVV10": 0.52, "rev-vdW-DF2": 0.54, "r²SCAN+rVV10 with spin–orbit coupling": 0.48}}, {"transition": "(-1/-2)", "from_the_vacuum_eV": {"HSE06": -3.12, "screened hybrid": -3.16, "r²SCAN+rVV10": -3.19, "rev-vdW-DF2": -3.19, "r²SCAN+rVV10 with spin–orbit coupling": -3.19}, "above_the_valence_band_eV": {"HSE06": 2.36, "screened hybrid": 2.61, "r²SCAN+rVV10": 2.15, "rev-vdW-DF2": 2.12, "r²SCAN+rVV10 with spin–orbit coupling": 1.9}, "below_the_conduction_band_eV": {"HSE06": -0.28, "screened hybrid": -0.03, "r²SCAN+rVV10": -0.45, "rev-vdW-DF2": -0.52, "r²SCAN+rVV10 with spin–orbit coupling": -0.49}}], "agreement_of_the_methods": "HSE06, r²SCAN+rVV10 and rev-vdW-DF2 agree on the sign of the formation energy from the elements, and span 0.11 eV, or 4% of the largest. HSE06, screened hybrid, r²SCAN+rVV10 and rev-vdW-DF2 agree on its charge at mid-gap. From the vacuum, the 4 functionals' (+2/+1) levels span 0.08 eV, or 4% of HSE06's gap. From the vacuum, the 4 functionals' (+1/0) levels span 0.06 eV, or 3% of HSE06's gap. From the vacuum, the 4 functionals' (0/-1) levels span 0.13 eV, or 6% of HSE06's gap. From the vacuum, the 4 functionals' (-1/-2) levels span 0.07 eV, or 3% of HSE06's gap.", "states": [{"charge": 2, "method": "HSE06", "net_spin_μB": 1, "structure": "One Rh lies 0.20 Å sideways from a site of W, with 6 Se at 2.45 (×2) and 2.51 (×4) Å and 6 W at 3.17 (×2), 3.31 (×2) and 3.56 (×2) Å.", "largest_moments_μB": ["W 0.36", "W 0.36", "Rh 0.08"], "Bader_charges_e": ["Rh +0.08"], "one_electron_levels_in_the_gap_eV": {"HSE06": ["0.03: up, filled, 64% on W, 32% on Se", "1.04: up, empty, 55% on W, 33% on Se, 12% on Rh", "1.17: up, empty, 46% on W, 38% on Se, 15% on Rh", "1.35: up, empty, 65% on Se, 28% on Rh, 7% on W", "1.67: up, empty, 60% on Se, 31% on Rh, 8% on W", "0.99: down, empty, 56% on W, 34% on Se, 10% on Rh", "1.09: down, empty, 60% on W, 30% on Se, 10% on Rh", "1.24: down, empty, 44% on W, 40% on Se, 16% on Rh", "1.40: down, empty, 66% on Se, 27% on Rh, 7% on W", "1.71: down, empty, 61% on Se, 31% on Rh, 8% on W"], "r²SCAN+rVV10 with spin–orbit coupling": ["0.42 (×2): empty", "0.47: empty", "0.57: empty", "0.62 (×2): empty", "0.67: empty", "0.91: empty", "0.95: empty"]}, "charge_correction_eV": 2.95, "nearest_atoms": ["Rh 0.00 0.00 0.00", "Se 1.57 -1.16 1.58", "Se -1.57 -1.16 1.58", "Se -1.57 -1.16 -1.58", "Se 1.57 -1.16 -1.58", "Se 0.00 1.80 1.66", "Se 0.00 1.80 -1.66", "W 1.63 2.71 0.00", "W -1.63 2.71 0.00", "W 3.30 -0.22 0.00", "W -3.30 -0.22 0.00", "W 1.65 -3.15 0.00", "W -1.65 -3.15 0.00"]}, {"charge": 1, "method": "HSE06", "net_spin_μB": 0, "structure": "One Rh lies 0.31 Å sideways from a site of W, with 6 Se at 2.43 (×2) and 2.51 (×4) Å and 4 W at 3.09 (×2) and 3.29 (×2) Å.", "Bader_charges_e": ["Rh +0.07"], "one_electron_levels_in_the_gap_eV": {"HSE06": ["0.32: filled, 63% on W, 32% on Se", "1.20: empty, 55% on W, 32% on Se, 13% on Rh", "1.51 (×2): empty, 55% on Se, 24% on W, 21% on Rh", "1.85: empty, 59% on Se, 31% on Rh, 10% on W"], "r²SCAN+rVV10 with spin–orbit coupling": ["0.19 (×2): filled", "0.59 (×2): empty", "0.75 (×2): empty", "0.86 (×2): empty", "1.08 (×2): empty"]}, "charge_correction_eV": 0.75, "nearest_atoms": ["Rh 0.00 0.00 0.00", "Se 1.52 -1.26 -1.55", "Se -1.52 -1.26 -1.55", "Se 1.52 -1.26 1.55", "Se -1.52 -1.26 1.55", "Se 0.00 1.75 1.68", "Se 0.00 1.75 -1.68", "W -1.63 2.62 0.00", "W 1.63 2.62 0.00", "W 3.27 -0.33 0.00", "W -3.27 -0.33 0.00", "W 1.59 -3.30 0.00", "W -1.59 -3.30 0.00"], "next_states_found": [{"higher_by_eV": {"HSE06": 0.05}, "net_spin_μB": 2, "structure": "One Rh lies 0.19 Å sideways from a site of W, with 6 Se at 2.47 (×4) and 2.52 (×2) Å and 6 W at 3.16 (×2), 3.40 (×2) and 3.51 (×2) Å."}, {"higher_by_eV": {"HSE06": 0.07}, "net_spin_μB": 0, "structure": "One Rh lies 0.19 Å sideways from a site of W, with 6 Se at 2.47 (×4) and 2.52 (×2) Å and 6 W at 3.16 (×2), 3.40 (×2) and 3.52 (×2) Å. Its moments are opposed (a broken-symmetry state), so this isn't a true gap between multiplets."}]}, {"charge": 0, "method": "HSE06", "net_spin_μB": 1, "structure": "One Rh lies 0.25 Å along the normal and 0.50 Å sideways from a site of W, with 5 Se at 2.38, 2.42 (×2), 2.49 and 2.54 Å and 4 W at 2.90, 3.00, 3.17 and 3.56 Å. From it, that site's other neighbours are 1 Se at 3.41 Å.", "largest_moments_μB": ["W 0.36", "W 0.36", "Rh 0.08", "Se 0.05"], "Bader_charges_e": ["Rh +0.07"], "one_electron_levels_in_the_gap_eV": {"HSE06": ["0.32: up, filled, 64% on Se, 30% on W, 6% on Rh", "0.36: up, filled, 46% on Se, 44% on W, 10% on Rh", "1.47: up, empty, 53% on W, 35% on Se, 12% on Rh", "1.79: up, empty, 49% on W, 36% on Se, 15% on Rh", "0.35: down, filled, 74% on Se, 16% on W, 10% on Rh", "1.32: down, empty, 57% on W, 35% on Se, 8% on Rh", "1.58: down, empty, 57% on W, 33% on Se, 11% on Rh", "1.90: down, empty, 44% on W, 39% on Se, 17% on Rh"], "r²SCAN+rVV10 with spin–orbit coupling": ["0.16: filled", "0.22 (×2): filled", "0.70: empty", "0.84: empty", "0.94: empty", "1.15: empty", "1.23: empty"]}, "nearest_atoms": ["Rh 0.00 0.00 0.26", "Se 0.21 2.26 1.40", "Se 1.72 -0.39 -1.50", "Se -1.67 -0.61 1.85", "Se -1.51 -0.54 -1.55", "Se 1.87 -0.48 1.73", "Se 0.20 2.62 -1.91", "W -1.57 -2.43 0.11", "W 1.83 -2.37 0.08", "W -3.13 0.40 0.05", "W -1.43 3.36 -0.12", "W 3.52 0.49 0.02", "W 1.85 3.40 -0.14", "Se 0.15 -3.35 1.73", "Se 0.14 -3.31 -1.56"], "next_states_found": [{"higher_by_eV": {"HSE06": 0.01}, "net_spin_μB": 1, "structure": "One Rh lies 0.29 Å sideways from a site of W, with 6 Se at 2.44 (×2), 2.48 (×2) and 2.51 (×2) Å and 5 W at 3.05, 3.20, 3.22, 3.44 and 3.61 Å."}, {"higher_by_eV": {"HSE06": 0.07}, "net_spin_μB": 3, "structure": "One Rh lies 0.38 Å sideways from a site of W, with 6 Se at 2.45 (×4), 2.75 and 2.77 Å and 4 W at 3.00 (×2) and 3.41 (×2) Å."}]}, {"charge": -1, "method": "HSE06", "net_spin_μB": 0, "structure": "One Rh lies 0.24 Å along the normal and 0.58 Å sideways from a site of W, with 5 Se at 2.40 (×2), 2.43, 2.46 and 2.56 Å and 3 W at 2.83, 2.97 and 3.12 Å. From it, that site's other neighbours are 1 Se at 3.43 Å.", "Bader_charges_e": ["Rh +0.07"], "one_electron_levels_in_the_gap_eV": {"HSE06": ["0.48: filled, 76% on Se, 16% on W, 8% on Rh", "0.68: filled, 60% on W, 34% on Se, 6% on Rh", "1.67: empty, 55% on W, 34% on Se, 12% on Rh", "2.03: empty, 45% on W, 41% on Se, 13% on Rh"], "r²SCAN+rVV10 with spin–orbit coupling": ["0.29 (×2): filled", "0.49 (×2): filled", "1.03 (×2): empty", "1.35 (×2): empty"]}, "charge_correction_eV": 0.75, "nearest_atoms": ["Rh 0.00 0.00 0.26", "Se -1.82 -1.40 1.37", "Se 1.10 -1.38 -1.46", "Se -0.34 1.72 1.88", "Se -0.30 1.54 -1.56", "Se 1.28 -1.47 1.71", "W 1.28 2.52 0.11", "Se -2.15 -1.58 -1.89", "W 2.92 -0.50 0.08", "W -1.93 2.45 0.05", "W -3.62 -0.56 -0.12", "W 1.24 -3.43 0.01", "W -1.98 -3.43 -0.13", "Se 2.94 1.45 1.72", "Se 2.89 1.44 -1.55"], "next_states_found": [{"higher_by_eV": {"HSE06": 0.06}, "net_spin_μB": 0, "structure": "One Rh lies 0.24 Å along the normal and 0.61 Å sideways from a site of W, with 5 Se at 2.40 (×2), 2.44 (×2) and 2.57 Å and 4 W at 2.85 (×2) and 3.44 (×2) Å. From it, that site's other neighbours are 1 Se at 3.47 Å. Its moments are opposed (a broken-symmetry state), so this isn't a true gap between multiplets."}, {"higher_by_eV": {"HSE06": 0.09}, "net_spin_μB": 2, "structure": "One Rh lies 0.25 Å along the normal and 0.59 Å sideways from a site of W, with 5 Se at 2.40 (×2), 2.44 (×2) and 2.58 Å and 4 W at 2.86 (×2) and 3.45 (×2) Å. From it, that site's other neighbours are 1 Se at 3.46 Å."}]}, {"charge": -2, "method": "HSE06", "net_spin_μB": 1, "structure": "One Rh lies 0.24 Å along the normal and 0.68 Å sideways from a site of W, with 5 Se at 2.41 (×2), 2.42 (×2) and 2.60 Å and 4 W at 2.79, 2.82, 3.41 and 3.57 Å. From it, that site's other neighbours are 1 Se at 3.49 Å.", "largest_moments_μB": ["W 0.35", "W 0.22", "W 0.16", "W -0.12", "Rh 0.11", "Se 0.08", "Se 0.05"], "Bader_charges_e": ["Rh +0.09"], "one_electron_levels_in_the_gap_eV": {"HSE06": ["0.56: up, filled, 78% on Se, 16% on W, 6% on Rh", "0.75: up, filled, 54% on W, 38% on Se, 8% on Rh", "1.01: up, filled, 56% on W, 35% on Se, 9% on Rh", "2.07: up, empty, 54% on W, 37% on Se, 10% on Rh", "0.62: down, filled, 78% on Se, 15% on W, 7% on Rh", "0.93: down, filled, 59% on W, 35% on Se, 6% on Rh", "1.75: down, empty, 60% on W, 33% on Se, 8% on Rh"], "r²SCAN+rVV10 with spin–orbit coupling": ["0.37: filled", "0.44: filled", "0.54: filled", "0.71: filled", "0.79: filled", "1.11: empty"]}, "charge_correction_eV": 3.03, "nearest_atoms": ["Rh 0.00 0.00 0.27", "Se -2.00 -1.26 1.34", "Se 1.00 -1.36 -1.46", "Se -0.58 1.73 1.83", "Se 1.18 -1.47 1.77", "Se -0.57 1.54 -1.51", "W 1.06 2.57 0.11", "Se -2.33 -1.45 -1.88", "W 2.78 -0.47 0.10", "W -3.86 -0.43 -0.12", "W -2.19 -3.32 -0.12", "W -2.24 2.57 0.05", "W 1.11 -3.39 0.03", "Se 2.73 1.50 1.73", "Se 2.69 1.49 -1.54"]}], "lowest_neutral_shapes_of_the_search": [{"method": "r²SCAN+rVV10, roughly, in the small cell", "above_the_lowest_eV": 0.0, "net_spin_μB": 1, "structure": "One Rh lies 0.25 Å along the normal and 0.49 Å sideways from a site of W, with 5 Se at 2.39, 2.43 (×2), 2.51 and 2.54 Å and 4 W at 2.90, 3.00, 3.20 and 3.55 Å. From it, that site's other neighbours are 1 Se at 3.39 Å."}, {"method": "r²SCAN+rVV10, roughly, in the small cell", "above_the_lowest_eV": 0.02, "net_spin_μB": 1, "structure": "One Rh lies 0.27 Å sideways from a site of W, with 6 Se at 2.45 (×2), 2.49 (×2) and 2.53 (×2) Å and 5 W at 3.07, 3.20, 3.26, 3.46 and 3.61 Å."}, {"method": "r²SCAN+rVV10, roughly, in the small cell", "above_the_lowest_eV": 0.07, "net_spin_μB": 1, "structure": "One Rh lies 0.08 Å along the normal and 0.41 Å sideways from a site of W, with 6 Se at 2.41 (×2), 2.48, 2.52, 2.58 and 2.89 Å and 4 W at 2.96, 3.10, 3.15 and 3.49 Å."}, {"method": "r²SCAN+rVV10, roughly, in the small cell", "above_the_lowest_eV": 0.1, "net_spin_μB": 3, "structure": "One Rh lies 0.37 Å sideways from a site of W, with 6 Se at 2.46 (×4), 2.74 and 2.79 Å and 4 W at 3.00 (×2) and 3.41 (×2) Å."}], "run_times": ["r²SCAN+rVV10 single point in our DFT code (48 atoms): 18 s on 4 vCPUs (AMD EPYC).", "r²SCAN+rVV10 rough relaxations of the search, up to eight in turn, in our DFT code, 20 runs (48 atoms): 70 to 2,112 s each on 4 vCPUs (AMD EPYC, Intel Xeon).", "relaxations with a learned potential, and not DFT (48 atoms): 3 s on one shared H100.", "relaxations with the learned potential PET-MAD, and not DFT (48 atoms): 121 s on 16 vCPUs (AMD EPYC).", "r²SCAN+rVV10 single point in our DFT code, 7 runs (108 atoms): 34 to 170 s each on 16 vCPUs (AMD EPYC, Intel Xeon).", "r²SCAN+rVV10 relaxation in our DFT code, 16 runs (108 atoms): 99 to 432 s each on 16 vCPUs (AMD EPYC, Intel Xeon).", "HSE06 single point in our DFT code (108 atoms): 14 s on one H200.", "HSE06 relaxation in our DFT code, 20 runs (108 atoms): 12 to 30 s each on one H200.", "HSE06 relaxation in our DFT code (108 atoms): 17 s on one H100.", "HSE06 search for a lower electronic state in our DFT code, 5 runs (108 atoms): 36 to 62 s each on one H200.", "r²SCAN+rVV10 search for a lower electronic state in our DFT code, 8 runs (108 atoms): 256 to 838 s each on 16 vCPUs (AMD EPYC, Intel Xeon).", "screened hybrid single point in our DFT code (108 atoms): 24 s on one H100.", "screened hybrid single point with a search for a lower electronic state in our DFT code, 4 runs (108 atoms): 42 to 120 s each on one H200.", "rev-vdW-DF2 single point in our DFT code (108 atoms): 27 s on 16 vCPUs (AMD EPYC).", "rev-vdW-DF2 relaxation with a search for a lower electronic state in our DFT code, 5 runs (108 atoms): 52 to 243 s each on 16 vCPUs (AMD EPYC, Intel Xeon).", "r²SCAN+rVV10 spin–orbit single point in our DFT code (108 atoms): 14 s on one H100.", "r²SCAN+rVV10 spin–orbit single point with a search for a lower electronic state in our DFT code, 4 runs (108 atoms): 18 to 39 s each on one H200.", "HSE06 search for a lower electronic state in our DFT code, 2 runs (108 atoms): 1,043 to 1,383 s each on 32 vCPUs (Intel Xeon).", "HSE06 search for a lower electronic state in our DFT code (108 atoms): 59 s on one H100.", "screened hybrid single point with a search for a lower electronic state in our DFT code (108 atoms): 2,106 s on 16 vCPUs (AMD EPYC).", "r²SCAN+rVV10 spin–orbit single point with a search for a lower electronic state in our DFT code (108 atoms): 215 s on 32 vCPUs (AMD EPYC)."]}